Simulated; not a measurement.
{"formula": "BaAl4O7", "space_group": "Pmn2_1", "property": "second-order optical susceptibility", "method": {"name": "r²SCAN perturbation theory to third order, for the electrons at low frequency with the ions held", "program": "The DFT code for the response for the crystal's structure, with our own scripts for the figures over directions", "known_error": "In our tests on 17 crystals with gaps over 1.5 eV in r²SCAN, a main entry was typically 15% from the one measured with infrared light and at worst 3 times it, in NaNO₂, and small entries were far rougher."}, "notes": ["The response has local fields but no excitons, and keeps r²SCAN's own gap, which is about 5.1 eV on its k-mesh, though a mesh can miss the band edges.", "d is half of χ⁽²⁾, in Voigt's notation with x, y and z along a, b and c. Symmetry, and Kleinman's at low frequency, gives the entries that aren't listed, and all change sign in the inverted crystal.", "A powder's d is Kurtz and Perry's root mean square over orientations, which ignores phase matching. The largest d is a size, without its sign.", "Miller's ratio is the powder's d over the cube of the mean linear susceptibility.", "The remaining notes are on the crystal's structure and ground state.", "The gap in r²SCAN is typically 20 to 30% too narrow, by our tests."], "caution": "The crystal's structure or ground state is in some doubt; see the notes after the results.", "structure": {"cell": {"a": 12.823, "b": 5.151, "c": 4.902}, "sites": [["Ba", "2a", 0, 0.1774, 0], ["Al", "4b", 0.1188, 0.6794, 0.4802], ["Al", "4b", 0.2495, 0.1781, 0.4708], ["O", "2a", 0, 0.7966, 0.3668], ["O", "4b", 0.1324, 0.735, 0.8288], ["O", "4b", 0.1365, 0.3515, 0.4076], ["O", "4b", 0.2232, 0.8641, 0.3259]], "relaxed_in": "r²SCAN", "starting_structure": "a calculated one from the Alexandria database"}, "values": {"powder_d_pm_per_V": 0.09, "largest_d_with_pump_and_harmonic_polarised_alike_pm_per_V": 0.15, "light_polarised_for_that_d": "at θ = 57° from z and φ = 90° from x", "d_pm_per_V": {"d32": 0.14, "d33": -0.06, "d31": -0.06}, "refractive_indices_for_light_polarised": {"along a": 1.669, "along b": 1.676, "along c": 1.679}, "miller_ratio_pm_per_V": 0.015}, "ground_state": {"method": "r²SCAN", "program": "dft", "energy_above_hull_meV_per_atom": 38, "magnetic_order": "none"}, "notes_on_the_results": {"notes": ["The structure was relaxed with older ones.", "The remaining notes are on the crystal's structure and ground state.", "Another structure of this formula, one built by analogy with a form of SrAl₄O₇, in space group C2/c, lies 21 meV per atom below the crystal."]}, "run_times": {"this_property": ["r²SCAN DFPT Raman tensors and χ⁽²⁾ with their ground state (24 atoms, 24 k-points, further k-points of its own for the field's response): 1.7 min on 16 vCPUs (Intel Xeon)."]}}